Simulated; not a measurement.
{"formula": "Mg2HfZn9", "space_group": "R-3m", "property": "plasma frequency and Fermi velocity", "method": {"name": "r²SCAN", "program": "The DFT code and BoltzTraP2 26.3.1", "known_error": "In our tests on 28 metals, its plasma frequencies missed the measured ones by 13% in the median and were mostly too high, most of all in the magnets Fe and FeSn, at 1.7 and 2.6 times the measured."}, "notes": ["BoltzTraP2 interpolated the bands from 826 irreducible k-points. The sums over the Fermi surface are at 300 K, without spin–orbit coupling. The plasma frequency is Drude's, unscreened. All electrons are taken to have one mean free path λ, which isn't calculated. Correlations that make electrons heavier are left out."], "structure": {"cell": {"a": 5.124, "c": 24.639}, "sites": [["Mg", "6c", 0, 0, 0.14], ["Hf", "3a", 0, 0, 0], ["Zn", "3b", 0, 0, 0.5], ["Zn", "6c", 0, 0, 0.3332], ["Zn", "18h", 0.1648, 0.8352, 0.2498]], "relaxed_in": "r²SCAN", "starting_structure": "a calculated one from the Alexandria database"}, "values": {"plasma_frequency_eV": 3.96, "rms_fermi_velocity_1e5_m_per_s": 5.14, "resistivity_times_mean_free_path_1e-16_ohm_m2": 17.5, "lowest_plasma_frequency_eV": 3.46, "highest_plasma_frequency_eV": 4.19, "resistivity_times_mean_free_path_along_best_axis_1e-16_ohm_m2": 15.5, "resistivity_times_mean_free_path_along_worst_axis_1e-16_ohm_m2": 23.5}, "ground_state": {"method": "r²SCAN", "program": "dft", "energy_above_hull_meV_per_atom": 55, "magnetic_order": "none"}, "notes_on_the_results": {"notes": ["The plasma frequency is 4.19 eV in the ab plane and 3.46 along c, with a root mean square of 3.96. On their own k-mesh, these sums have 0.35 states per eV and atom at the Fermi level.", "The resistivity times λ is 15.5 × 10⁻¹⁶ Ω m² in the ab plane and 23.5 along c, with a harmonic mean of 17.5."]}, "run_times": {"this_property": ["r²SCAN single point with band energies (12 atoms, 256 k-points, bands at 58 k-points): 19 s on 4 vCPUs (AMD EPYC).", "r²SCAN single point with band energies, 6 runs (12 atoms, 256 k-points): from 11 s (bands at 132 k-points) to 27 s (bands at 826 k-points) on 16 vCPUs (AMD EPYC), summing to 1.8 min.", "BoltzTraP2, band interpolation and Boltzmann transport, 4 runs (12 atoms, 4 bands): from 6 s (58 irreducible k-points) to 9 s (826 irreducible k-points) on 4 vCPUs (Intel Xeon), summing to 29 s.", "Together these used 32 vCPU-minutes."]}}